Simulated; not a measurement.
{"formula": "C10H5IO3", "space_group": "P-1", "property": "orbital make-up of the electronic states", "method": {"name": "r²SCAN+rVV10, with Löwdin's projections of the states", "program": "our DFT code", "known_error": "In our tests on 61 crystals, our DFT code and VASP agreed within 0.05 eV on a centre and 1 point on a share nine times in ten, but another choice of orbitals often changes a share by 10 to 60% of itself, and typically moves a centre by 0.1 eV, or by 0.3 for an early metal's d and 0.7 for a metal's p."}, "notes": ["Our DFT code projects the states on free atoms' orbitals, made orthogonal by Löwdin's method, and our own script averages over energy, so counts and shares are approximate.", "A shell's centre is the mean energy of the middle 80% of its filled states, over all its element's atoms, and its marks are the means around their 10% and 90% points. Its count includes its share of the bonds, so a formally empty shell has one too.", "Energies are from the valence-band top, and states are counted down to −12 eV. A shell may have gaps between its marks, so its centre is a mean and needn't be a level. Weight in a distant band can pull a mark far out, and the centre too.", "The shares of the highest filled and the lowest empty state are means over any states that are degenerate with them. Those within 0.3 eV can differ, since a flatter band nearby can outweigh that state.", "The rest of the states lies in shells that aren't named, such as most elements' outer s, or in no orbital, as between the atoms.", "These states are calculated without spin–orbit coupling, which would split I 5p.", "The remaining notes are on the crystal's structure and ground state.", "In a crystal of molecules, the gap in r²SCAN+rVV10 was typically 35 to 45% narrower than by G₀W₀ in our tests."], "caution": "Some of these results are doubtful; see the notes after them.", "values": {"filled_shells": {"C 2p": {"electrons_per_atom": 2.5, "centre_eV": -5.5, "lower_mark_eV": -9.8, "upper_mark_eV": -1.6}, "H 1s": {"electrons_per_atom": 0.7, "centre_eV": -6.4, "lower_mark_eV": -10.3, "upper_mark_eV": -2.8}, "O 2p": {"electrons_per_atom": 4.3, "centre_eV": -4.26, "lower_mark_eV": -7.9, "upper_mark_eV": -0.7}, "I 5p": {"electrons_per_atom": 4.9, "centre_eV": -1.63, "lower_mark_eV": -4.4, "upper_mark_eV": -0.3}}, "shares_within_0.3_eV_of_the_valence_band_top_percent": {"I 5p": 62, "C 2p": 27, "O 2p": 10, "the rest": 1}, "shares_within_0.3_eV_of_the_conduction_band_bottom_percent": {"C 2p": 75, "O 2p": 20, "I 5p": 1, "the rest": 4}, "shares_of_the_highest_filled_state_percent": {"I 5p": 65, "C 2p": 25, "O 2p": 9, "the rest": 1}, "shares_of_the_lowest_empty_state_percent": {"C 2p": 76, "O 2p": 19, "I 5p": 1, "the rest": 4}}, "structure": {"cell": {"a": 6.511, "b": 6.634, "c": 10.384, "alpha": 78.75, "beta": 86.43, "gamma": 76.54}, "sites": [["C", "2i", 0.0146, 0.3273, 0.1628], ["C", "2i", 0.0359, 0.1705, 0.7979], ["C", "2i", 0.0436, 0.2854, 0.3054], ["C", "2i", 0.0818, 0.739, 0.4655], ["C", "2i", 0.1302, 0.1996, 0.5702], ["C", "2i", 0.1382, 0.6947, 0.6051], ["C", "2i", 0.1775, 0.7669, 0.2361], ["C", "2i", 0.1901, 0.1527, 0.7006], ["C", "2i", 0.2371, 0.7222, 0.3661], ["C", "2i", 0.2435, 0.2298, 0.3522], ["H", "2i", 0.0819, 0.1399, 0.8997], ["H", "2i", 0.1505, 0.6127, 0.869], ["H", "2i", 0.3558, 0.1066, 0.7249], ["H", "2i", 0.3833, 0.2208, 0.2892], ["H", "2i", 0.401, 0.6689, 0.3947], ["O", "2i", 0.1596, 0.2989, 0.0833], ["O", "2i", 0.291, 0.1854, 0.4784], ["O", "2i", 0.3227, 0.647, 0.6408], ["I", "2i", 0.4069, 0.7392, 0.0869]], "relaxed_in": "r²SCAN+rVV10", "starting_structure": "a measured one from the Crystallography Open Database"}, "ground_state": {"method": "r²SCAN+rVV10", "program": "our DFT code", "energy_above_hull_meV_per_atom": 308, "magnetic_order": "none"}, "notes_on_the_results": {"notes": ["What a shell has below the lowest energy that is counted, as in the 2s bands of N, O and F, is left out, so its count can be short. That limit may run through a band here, so the marks and centres of H 1s may depend on it."]}, "run_times": {"this_property": ["Our DFT code, r²SCAN+rVV10 single point with density of states (38 atoms, 48 k-points, 486-point k-mesh for the density of states): 4.5 min on 16 vCPUs (Intel Xeon)."]}}